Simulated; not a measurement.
{"formula": "RbAgThTe3", "space_group": "Cmcm", "property": "spin–orbit splittings at the band edges", "method": {"name": "r²SCAN with spin–orbit coupling", "program": "dft", "known_error": "In our tests on 11 semiconductors with no atom heavier than tellurium, r²SCAN's split-off energies were typically 5% under the measured ones (in Carrier and Wei, arXiv:cond-mat/0403409), while its gaps are usually too narrow, and its spin splittings have had only one test against measurement (Sakano et al., arXiv:1205.3005)."}, "notes": ["The bands, and so the gap, were made self-consistent with spin–orbit coupling, with no atom moved.", "The crystal has an inversion, which with time reversal keeps every level twofold, so no band's spins are split.", "Coordinates of k are in the reciprocal axes of the conventional cell.", "The remaining notes are on the crystal's structure and ground state.", "r²SCAN+rVV10 puts Cu's and Ag's filled d levels too high, so such a compound's gap is typically 0.6 to 1.1 eV too narrow, and can close.", "With spin–orbit coupling a gap in r²SCAN+rVV10 is usually too narrow, so it needn't be nearer the real one than the gap without."], "caution": "Some of these results are doubtful; see the notes after them.", "values": {"r²SCAN_gap_without_the_coupling_eV": 1.62, "r²SCAN_gap_with_the_coupling_eV": 1.48, "valence_top_at": "Γ", "conduction_bottom_at": "zone-boundary point k = (0, 1, 0)", "valence_spin_splitting_meV": 0, "valence_spin_splitting_coefficient_α_eV_Å": 0, "conduction_spin_splitting_meV": 0, "conduction_spin_splitting_coefficient_α_eV_Å": 0}, "structure": {"cell": {"a": 4.532, "b": 15.817, "c": 11.704}, "sites": [["Rb", "4c", 0, 0.2491, 0.25], ["Ag", "4c", 0, 0.5356, 0.25], ["Th", "4a", 0, 0, 0], ["Te", "4c", 0, 0.9283, 0.25], ["Te", "8f", 0, 0.367, 0.5509]], "relaxed_in": "r²SCAN+rVV10", "starting_structure": "a calculated one from the Open Quantum Materials Database"}, "ground_state": {"method": "r²SCAN+rVV10", "program": "dft", "energy_above_hull_meV_per_atom": 0, "magnetic_order": "none"}, "notes_on_the_results": {"notes": ["Without the coupling, the valence edge at Γ has three levels within 257 meV. With it, the second pair of levels there lies 194 meV lower than the first, and the third 474 meV lower. The closest fit to one threefold level has a split-off energy of 329 meV. That doesn't count as a value, since without the coupling another level lies only 283 meV beyond them, and may be among those pairs.", "Without the coupling, the conduction edge isn't a threefold level that lies clear of the other bands, so it gets no split-off energy."]}, "run_times": {"this_property": ["r²SCAN single point, 2 runs (12 atoms): 15 s (24 k-points) and 35 s (120 k-points) on 4 vCPUs (Intel Xeon).", "r²SCAN single point with band energies (12 atoms, 24 k-points, bands at 49 k-points): 7 s on 16 vCPUs (AMD EPYC).", "r²SCAN single point with band energies (12 atoms, 24 k-points, bands at 8 k-points): 22 s on 4 vCPUs (Intel Xeon).", "r²SCAN+SOC single point with band energies (12 atoms, 24 k-points, with a search for the band edges over many further k-points): 18 s on 16 vCPUs (AMD EPYC).", "Together these used 11 vCPU-minutes."]}}